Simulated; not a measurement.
{"material": "Na(110) on Zr-ended Zr₂SnC(0001) (211 MAX structure)", "family": "metal films on conducting carbides and nitrides", "design": {"metal": "Na(110)", "substrate": "Zr2SnC(0001):Zr"}, "interface": "Na(110) on Zr-ended Zr₂SnC(0001) (211 MAX structure)", "metal_structure": "bcc", "model": "A clean film on a clean face, at 0 K. It is strained to a common cell with at least six of its atoms to a layer, and never to a smaller one or a multiple of that, even where the two lattices match, so it usually meets the face at many different sites. The work of adhesion is the work to part them, or twice the metal's surface energy if that is less. The contact angle follows from it by the Young–Dupré equation.", "method": "r²SCAN+rVV10 with PAW at 450 eV, in the DFT code. The learned potential PET-MAD searched for the face's reconstruction and the film's placing, and DFT relaxed the lowest that it found, with the ceramic's lower half held and the film's outer layers rigid. There is no dipole correction. Each material's crystal and surface energy, and an insulator's band edges, were calculated once beforehand, and aren't among this design's timed runs.", "check_against_measurements": {"summary": "The work of adhesion was compared with published wetting, mostly read at second hand (Samsonov 1980, Xiao 1996, Nicholas 1998, Frage 2002, and others). Nearly all is of liquid drops, whose works were divided by 0.78, the median ratio of the liquids' measured tensions to the calculated surface energies. Only six pairs on these crystals were scored, too few for a verdict. Changes between Ag, Cu, Co and Ni on TiN were 0.89 J/m² off, against 1.68 for predicting none. The one change of substrate was 2.7 J/m² off, against a single doubtful angle for Co on ZrN, so the least change is supported only for a change of metal. On TiN and TiC, Ag, Cu, Co and Sn came out 0.5 to 1.2 J/m² too high. Pairs that reacted in the laboratory or were disputed were left out, though some are allowed here, such as Co on TiC. The angle was not scored, and the height is unchecked. Those six are all on the rock salt structure. Two that were found later, Cu on Mo₂C and Ag on Ti₂SnC, were missed by 0.1 and 0.2 J/m². The second was calculated to wet fully, so its value is just twice silver's surface energy. The other structures are unchecked, as are films of Sb, Bi and compounds.", "properties": {"work of adhesion": {"bar": "missed, with an error in a change of 1.30 J/m² where at most 0.45 was allowed, on 4 independent changes where 8 were needed", "least_change_taken_as_resolved": "1.5 J/m²"}}}, "warnings": ["This face's ending names its highest atoms, or an ionic crystal's highest cation, which needn't make up its whole outer plane."], "work_of_adhesion_J_per_m2": 0.53, "work_to_part_J_per_m2": 1.37, "work_to_part_before_sides_relax_J_per_m2": 1.38, "work_to_part_by_PET_MAD_J_per_m2": 1.08, "given_back_as_sides_relax_J_per_m2": {"film": 0.01, "ceramic": 0.0}, "contact_angle_degrees": 0, "metal_surface_energy_J_per_m2": 0.26, "ceramic_surface_energy_mean_of_both_faces_J_per_m2": 2.14, "first_layer_above_highest_ceramic_atom_angstrom": 3.02, "first_layer_to_nearest_ceramic_atom": {"Na–Sn": {"least_angstrom": 8.07, "mean_angstrom": 8.09, "film_atoms": 8, "film_atoms_near_the_least": 8, "near_means_within_angstrom": 0.35}, "Na–Zr": {"least_angstrom": 3.43, "mean_angstrom": 3.45, "film_atoms": 8, "film_atoms_near_the_least": 8, "near_means_within_angstrom": 0.35}, "Na–C": {"least_angstrom": 4.25, "mean_angstrom": 4.38, "film_atoms": 8, "film_atoms_near_the_least": 8, "near_means_within_angstrom": 0.35}}, "in_the_top_angstrom_of_a_cell_of_the_bare_face": "1 Zr", "area_angstrom2": 98.1, "film_principal_strains": [-0.0005, -0.0207], "angle_as_laid_between_film_shortest_in_plane_bond_and_face_shortest_repeat_degrees": 5.8, "k_mesh": [4, 2, 1], "crystals": ["Zr₂SnC is indexed in P63/mmc, with a = 3.366 Å, c = 14.620 Å, as DFT relaxed it. It started from the Materials Project's entry mp-4613, which PET-MAD relaxed first."], "structure_relaxed_by_PET_MAD": {"cell_angstrom": [[-5.048, 2.915, 0.0], [-8.414, -14.573, 0.0], [0.0, 0.0, 35.448]], "elements": ["Sn", "Sn", "Sn", "Sn", "Sn", "Sn", "Sn", "Sn", "Sn", "Sn", "Zr", "Zr", "Zr", "Zr", "Zr", "Zr", "Zr", "Zr", "Zr", "Zr", "C", "C", "C", "C", "C", "C", "C", "C", "C", "C", "Zr", "Zr", "Zr", "Zr", "Zr", "Zr", "Zr", "Zr", "Zr", "Zr", "Sn", "Sn", "Sn", "Sn", "Sn", "Sn", "Sn", "Sn", "Sn", "Sn", "Zr", "Zr", "Zr", "Zr", "Zr", "Zr", "Zr", "Zr", "Zr", "Zr", "C", "C", "C", "C", "C", "C", "C", "C", "C", "C", "Zr", "Zr", "Zr", "Zr", "Zr", "Zr", "Zr", "Zr", "Zr", "Zr", "Na", "Na", "Na", "Na", "Na", "Na", "Na", "Na", "Na", "Na", "Na", "Na", "Na", "Na", "Na", "Na", "Na", "Na", "Na", "Na", "Na", "Na", "Na", "Na", "Na", "Na", "Na", "Na", "Na", "Na", "Na", "Na"], "positions_angstrom": [[-10.097, -9.714, 5.5], [-8.414, -12.629, 5.5], [-8.414, -6.799, 5.5], [-6.731, -9.714, 5.5], [-6.731, -3.885, 5.5], [-5.049, -6.799, 5.5], [-5.049, -0.97, 5.5], [-3.366, -3.885, 5.5], [-11.78, -12.629, 5.5], [-1.683, -0.97, 5.5], [-8.414, -10.687, 8.073], [-11.779, -10.687, 8.073], [-6.731, -7.773, 8.073], [-10.096, -7.773, 8.073], [-5.048, -4.858, 8.073], [-8.414, -4.858, 8.073], [-3.365, -1.944, 8.073], [-6.731, -1.944, 8.073], [-1.683, 0.971, 8.073], [-5.048, 0.971, 8.073], [-6.731, -11.658, 9.316], [-10.097, -11.658, 9.316], [-5.048, -8.744, 9.316], [-8.414, -8.744, 9.316], [-3.366, -5.829, 9.316], [-6.731, -5.829, 9.316], [-1.683, -2.914, 9.316], [-5.048, -2.914, 9.316], [-0.0, 0.0, 9.316], [-3.366, 0.0, 9.316], [-10.096, -9.715, 10.563], [-8.414, -12.63, 10.563], [-8.414, -6.801, 10.563], [-6.731, -9.715, 10.563], [-6.731, -3.886, 10.563], [-5.048, -6.801, 10.563], [-5.048, -0.972, 10.563], [-3.366, -3.886, 10.563], [-3.366, 1.943, 10.563], [-1.683, -0.972, 10.563], [-8.405, -10.698, 12.987], [-11.767, -10.697, 12.989], [-6.73, -7.777, 12.985], [-10.092, -7.78, 12.986], [-5.048, -4.858, 12.984], [-8.415, -4.859, 12.984], [-3.356, -1.946, 12.986], [-6.727, -1.945, 12.985], [-1.669, 0.963, 12.989], [-5.035, 0.966, 12.988], [-10.088, -9.714, 15.406], [-8.399, -12.632, 15.41], [-8.426, -6.786, 15.399], [-6.734, -9.707, 15.402], [-6.748, -3.87, 15.398], [-5.066, -6.783, 15.398], [-5.048, -0.964, 15.403], [-3.375, -3.874, 15.399], [-3.35, 1.941, 15.411], [-1.672, -0.97, 15.408], [-11.767, -8.742, 16.639], [-10.075, -11.664, 16.645], [-10.11, -5.814, 16.631], [-8.414, -8.734, 16.635], [-8.432, -2.9, 16.63], [-6.751, -5.813, 16.631], [-6.731, 0.001, 16.636], [-5.062, -2.904, 16.63], [-5.028, 2.906, 16.645], [-3.353, -0.006, 16.641], [-8.398, -10.684, 17.885], [-11.75, -10.693, 17.889], [-6.752, -7.751, 17.884], [-10.101, -7.759, 17.879], [-5.079, -4.834, 17.881], [-8.447, -4.834, 17.883], [-3.37, -1.945, 17.88], [-6.752, -1.929, 17.883], [-1.655, 0.957, 17.891], [-5.033, 0.962, 17.886], [-7.166, -5.716, 20.888], [-10.819, -6.102, 20.892], [-9.408, -9.318, 20.866], [-13.028, -9.643, 20.854], [-11.552, -12.904, 20.848], [-15.099, -13.328, 20.849], [-13.54, -16.599, 20.885], [-8.66, -2.436, 20.881], [-6.257, -3.823, 23.98], [-9.837, -4.196, 23.976], [-8.371, -7.476, 23.974], [-11.956, -7.84, 23.985], [-10.484, -11.109, 23.979], [-14.06, -11.474, 23.968], [-12.579, -14.747, 23.978], [-16.149, -15.115, 23.979], [-7.347, -5.628, 26.972], [-10.923, -5.993, 26.972], [-9.45, -9.272, 26.972], [-13.026, -9.636, 26.972], [-11.554, -12.915, 26.972], [-15.13, -13.279, 26.972], [-13.657, -16.558, 26.972], [-8.819, -2.349, 26.972], [-6.295, -3.807, 29.948], [-9.871, -4.171, 29.948], [-8.399, -7.45, 29.948], [-11.974, -7.814, 29.948], [-10.502, -11.093, 29.948], [-14.078, -11.458, 29.948], [-12.606, -14.736, 29.948], [-16.181, -15.101, 29.948]]}, "structure_relaxed_by_DFT": {"cell_angstrom": [[-5.048, 2.915, 0.0], [-8.414, -14.573, 0.0], [0.0, 0.0, 35.448]], "elements": ["Sn", "Sn", "Sn", "Sn", "Sn", "Sn", "Sn", "Sn", "Sn", "Sn", "Zr", "Zr", "Zr", "Zr", "Zr", "Zr", "Zr", "Zr", "Zr", "Zr", "C", "C", "C", "C", "C", "C", "C", "C", "C", "C", "Zr", "Zr", "Zr", "Zr", "Zr", "Zr", "Zr", "Zr", "Zr", "Zr", "Sn", "Sn", "Sn", "Sn", "Sn", "Sn", "Sn", "Sn", "Sn", "Sn", "Zr", "Zr", "Zr", "Zr", "Zr", "Zr", "Zr", "Zr", "Zr", "Zr", "C", "C", "C", "C", "C", "C", "C", "C", "C", "C", "Zr", "Zr", "Zr", "Zr", "Zr", "Zr", "Zr", "Zr", "Zr", "Zr", "Na", "Na", "Na", "Na", "Na", "Na", "Na", "Na", "Na", "Na", "Na", "Na", "Na", "Na", "Na", "Na", "Na", "Na", "Na", "Na", "Na", "Na", "Na", "Na", "Na", "Na", "Na", "Na", "Na", "Na", "Na", "Na"], "positions_angstrom": [[-10.097, -9.714, 5.5], [-8.414, -12.629, 5.5], [-8.414, -6.799, 5.5], [-6.731, -9.714, 5.5], [-6.731, -3.885, 5.5], [-5.049, -6.799, 5.5], [-5.049, -0.97, 5.5], [-3.366, -3.885, 5.5], [-11.78, -12.629, 5.5], [-1.683, -0.97, 5.5], [-8.414, -10.687, 8.073], [-11.779, -10.687, 8.073], [-6.731, -7.773, 8.073], [-10.096, -7.773, 8.073], [-5.048, -4.858, 8.073], [-8.414, -4.858, 8.073], [-3.365, -1.944, 8.073], [-6.731, -1.944, 8.073], [-1.683, 0.971, 8.073], [-5.048, 0.971, 8.073], [-6.731, -11.658, 9.316], [-10.097, -11.658, 9.316], [-5.048, -8.744, 9.316], [-8.414, -8.744, 9.316], [-3.366, -5.829, 9.316], [-6.731, -5.829, 9.316], [-1.683, -2.914, 9.316], [-5.048, -2.914, 9.316], [-0.0, 0.0, 9.316], [-3.366, 0.0, 9.316], [-10.096, -9.715, 10.563], [-8.414, -12.63, 10.563], [-8.414, -6.801, 10.563], [-6.731, -9.715, 10.563], [-6.731, -3.886, 10.563], [-5.048, -6.801, 10.563], [-5.048, -0.972, 10.563], [-3.366, -3.886, 10.563], [-3.366, 1.943, 10.563], [-1.683, -0.972, 10.563], [-8.414, -10.684, 12.968], [-11.778, -10.684, 12.968], [-6.738, -7.763, 12.967], [-10.1, -7.767, 12.967], [-5.058, -4.846, 12.968], [-8.423, -4.846, 12.968], [-3.365, -1.934, 12.967], [-6.736, -1.933, 12.967], [-1.679, 0.978, 12.968], [-5.045, 0.98, 12.968], [-10.091, -9.717, 15.393], [-8.401, -12.635, 15.397], [-8.427, -6.787, 15.392], [-6.736, -9.709, 15.39], [-6.751, -3.872, 15.394], [-5.068, -6.784, 15.394], [-5.05, -0.966, 15.39], [-3.378, -3.877, 15.391], [-3.35, 1.94, 15.397], [-1.672, -0.97, 15.393], [-11.772, -8.747, 16.648], [-10.08, -11.666, 16.654], [-10.113, -5.816, 16.646], [-8.418, -8.739, 16.644], [-8.436, -2.898, 16.65], [-6.754, -5.811, 16.65], [-6.73, 0.005, 16.644], [-5.062, -2.903, 16.646], [-5.029, 2.908, 16.654], [-3.352, -0.001, 16.648], [-8.398, -10.69, 17.858], [-11.751, -10.698, 17.868], [-6.757, -7.756, 17.854], [-10.102, -7.766, 17.849], [-5.08, -4.833, 17.86], [-8.45, -4.834, 17.86], [-3.364, -1.938, 17.849], [-6.749, -1.925, 17.854], [-1.654, 0.957, 17.869], [-5.03, 0.962, 17.858], [-7.119, -5.759, 20.882], [-10.773, -6.096, 20.886], [-9.408, -9.322, 20.885], [-13.062, -9.631, 20.889], [-11.585, -12.89, 20.883], [-15.096, -13.305, 20.881], [-13.526, -16.647, 20.89], [-8.616, -2.509, 20.89], [-6.248, -3.837, 23.973], [-9.824, -4.204, 23.973], [-8.36, -7.476, 23.964], [-11.951, -7.833, 23.971], [-10.488, -11.103, 23.972], [-14.066, -11.468, 23.959], [-12.582, -14.749, 23.966], [-16.145, -15.125, 23.964], [-7.346, -5.629, 27.0], [-10.922, -5.994, 27.0], [-9.45, -9.272, 27.0], [-13.025, -9.637, 27.0], [-11.553, -12.916, 27.0], [-15.129, -13.28, 27.0], [-13.656, -16.559, 27.0], [-8.818, -2.35, 27.0], [-6.294, -3.808, 29.977], [-9.87, -4.172, 29.977], [-8.398, -7.451, 29.977], [-11.974, -7.815, 29.977], [-10.501, -11.094, 29.977], [-14.077, -11.458, 29.977], [-12.605, -14.737, 29.977], [-16.18, -15.102, 29.977]]}, "work_of_adhesion_is_capped": "The calculated work to part is larger than the metal's own work of cohesion, so the work of adhesion is the latter. The work to part is the interface's, and a margin of under about 0.1 J/m² doesn't settle which would break first.", "run_times": ["search of a film's placings with PET-MAD (112 atoms): 50 s on 16 vCPUs (AMD EPYC).", "r²SCAN+rVV10 relaxation of a slab, 5 runs (32 to 112 atoms): 37 to 280 s each on 16 vCPUs (AMD EPYC, Intel Xeon)."]}